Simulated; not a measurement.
{"formula": "CdIn4Sb4S", "space_group": "R3m", "property": "band gap", "method": {"name": "HSE06, without phonons or spin–orbit coupling, but for the values that name the coupling", "program": "dft"}, "notes": ["The change that spin–orbit coupling makes to the gap is from HSE06 made self-consistent with it.", "In our tests on 16 gaps under 4 eV, HSE06 with the coupling was 0.2 eV narrower than measured on average, and it can be 1 eV narrower in an ionic crystal."], "caution": "Some of these results are doubtful; see the notes after them.", "values": {"band_gap_eV": 0.29, "gap_type": "direct", "valence_top_at": "Γ", "conduction_bottom_at": "Γ", "least_direct_gap_eV": 0.29, "band_gap_with_spin_orbit_eV": 0.0}, "structure": {"cell": {"a": 4.547, "c": 55.059}, "sites": [["Cd", "3a", 0, 0, 0], ["In", "3a", 0, 0, 0.1965], ["In", "3a", 0, 0, 0.3922], ["In", "3a", 0, 0, 0.5988], ["In", "3a", 0, 0, 0.7942], ["Sb", "3a", 0, 0, 0.1451], ["Sb", "3a", 0, 0, 0.5474], ["Sb", "3a", 0, 0, 0.7428], ["Sb", "3a", 0, 0, 0.9496], ["S", "3a", 0, 0, 0.3467]], "relaxed_in": "r²SCAN+rVV10", "starting_structure": "a calculated one, made by putting other elements into a structure from the Materials Project or the Crystallography Open Database and relaxing it with the learned potential PET-OMat"}, "ground_state": {"method": "r²SCAN+rVV10", "program": "dft", "energy_above_hull_meV_per_atom": 36, "band_gap_eV": 0.0, "band_gap_with_spin_orbit_eV": 0.0, "magnetic_order": "none"}, "notes_on_the_results": {"notes": ["With the coupling, any gap is under 0.05 eV.", "The remaining notes are on the crystal's structure and ground state.", "The ground state's bands, in r²SCAN+rVV10, touch or overlap only slightly, and that functional can close a real gap."], "on_the_method": {"known_error": "In our tests on 27 semiconductors to which it gave under 1 eV, HSE06 missed the measured gap by 0.2 eV on average."}}, "run_times": {"this_property": ["HSE06 single point with band energies, 9 runs (10 atoms): from 26 s (25 k-points, bands at 1 k-point) to 56 s (49 k-points, bands at 3 k-points) on 16 vCPUs, summing to 6.5 min.", "HSE06+SOC single point with band energies (10 atoms, 49 k-points, bands at 1 k-point): 5.6 min on 32 vCPUs (AMD EPYC).", "Together these used 4.7 vCPU-hours."]}}